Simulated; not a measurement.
{"formula": "CaPt4Ga2Al", "space_group": "R-3m", "property": "electric field gradients and quadrupole couplings", "method": {"name": "r²SCAN", "program": "dft", "known_error": "These runs use's own PAW data, which differ from the ground state's."}, "notes": ["The gradients are for atoms at rest. Vzz is the tensor's principal value of largest size. A coupling is the size of eQVzz/h, for the isotope's tabulated quadrupole moment Q (Stone, IAEA, INDC(NDS)-0833, 2021). A site's number counts its element's sites in the structure's order.", "Spin–orbit coupling is left out, which can move the gradients at and beside Pt. In our tests it moved some heavy elements' by next to nothing, and Bi's in Bi₂Se₃ by over half."], "caution": "Some of these results are doubtful; see the notes after them.", "structure": {"cell": {"a": 4.283, "c": 25.977}, "sites": [["Ca", "3a", 0, 0, 0], ["Pt", "6c", 0, 0, 0.1364], ["Pt", "6c", 0, 0, 0.4067], ["Ga", "6c", 0, 0, 0.2489], ["Al", "3b", 0, 0, 0.5]], "relaxed_in": "r²SCAN", "starting_structure": "a calculated one from the Alexandria database"}, "values": {"sites": {"Ca": {"Vzz_1e21_V_per_m2": -0.54, "asymmetry": 0.0, "isotope": "43Ca", "quadrupole_coupling_size_MHz": 0.535, "highest_NQR_line_MHz": 0.115}, "Pt1": {"Vzz_1e21_V_per_m2": 3.85, "asymmetry": 0.0, "Vzz_axis": "along c"}, "Pt2": {"Vzz_1e21_V_per_m2": 8.38, "asymmetry": 0.0, "Vzz_axis": "along c (towards a neighbouring Al)"}, "Ga": {"Vzz_1e21_V_per_m2": 11.1, "asymmetry": 0.0, "isotope": "69Ga", "quadrupole_coupling_size_MHz": 45.9, "highest_NQR_line_MHz": 22.9}, "Al": {"Vzz_1e21_V_per_m2": -0.9, "asymmetry": 0.0, "isotope": "27Al", "quadrupole_coupling_size_MHz": 3.2, "highest_NQR_line_MHz": 0.96}}}, "ground_state": {"method": "r²SCAN", "program": "dft", "energy_above_hull_meV_per_atom": 102, "magnetic_order": "none"}, "notes_on_the_results": {"notes": ["By Löwdin's projections in the DFT code, Pt1's d orbitals hold 9.06 electrons, and dxy + dx²−y² − (dxz + dyz)/2 − dz² is −0.03, with z along the axis of Vzz; Pt2's d orbitals hold 9.06 electrons, and dxy + dx²−y² − (dxz + dyz)/2 − dz² is −0.12, with z along the axis of Vzz. These counts move charge from anions to cations, so they compare only between sites with like neighbours, and to about 0.03 electron. A positive imbalance makes Vzz more positive, but uneven p orbitals, which aren't counted, often outweigh it.", "The gradient at Pt1 and Pt2 is what is left of large parts that cancel.", "At Ca, Ga and Al, a coarser mesh of k-points may change the gradient by up to a quarter, or by 0.04 × 10²¹ V/m² where it is small.", "We haven't compared a gradient at Pt1 and Pt2 with measurement, so the known error doesn't cover it."]}, "run_times": {"this_property": ["r²SCAN single point with electric field gradients (8 atoms, 3,200 k-points): 61 s on 4 vCPUs (Intel Xeon).", "r²SCAN single point with electric field gradients on a coarser k-mesh as a check (8 atoms, 1,350 k-points): 28 s on 4 vCPUs (Intel Xeon).", "r²SCAN single point (8 atoms, 722 k-points): 27 s on 4 vCPUs (Intel Xeon).", "Together these used 7.7 vCPU-minutes."]}}